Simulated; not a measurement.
{"formula": "Sc3Co7Ga2", "space_group": "R-3m", "property": "magnetocrystalline anisotropy and orbital moments", "method": {"name": "r²SCAN with spin–orbit coupling, in the projected form, by second variation, summed by tetrahedra, without the spins' canting", "program": "dft", "known_error": "On 20 ferromagnetic metals in our tests, given their measured structures and orders, it had the measured easy direction for 16 and the anisotropy constant within a factor of two for 10, but another order can reverse its sign. r²SCAN has no unique form for spins that can tilt. On 60 random magnets with small cells, in the DFT code but with smearing, older PAW data and coarser k-meshes, the spin–orbit part in its multicollinear form, which we trust less, differed from the projected form's by a median of 21%, and had the other sign for 6."}, "notes": ["The anisotropy is for 0 K, and includes the dipolar energy. We haven't tested the orbital moments against measurements.", "The remaining notes are on the crystal's structure and ground state.", "r²SCAN puts the magnetic metals Cr, Fe and Co too low in energy beside many of their compounds, so one that has been made can seem unstable, most of all where that element is among its competing phases.", "r²SCAN can give a metal moments that are too large, or that the real one lacks, and can choose the wrong order."], "structure": {"cell": {"a": 4.98, "c": 23.127}, "sites": [["Sc", "3a", 0, 0, 0], ["Sc", "6c", 0, 0, 0.1406], ["Co", "3b", 0, 0, 0.5], ["Co", "18h", 0.1655, 0.8345, 0.2481], ["Ga", "6c", 0, 0, 0.333]], "relaxed_in": "r²SCAN", "starting_structure": "a calculated one from the Alexandria database"}, "values": {"anisotropy_constant_MJ_per_m3": -0.11, "anisotropy_energy_meV_per_magnetic_atom": -0.017, "easy_plane_at_right_angles_to": "c", "direction_is_clear_of_the_k_point_error": true, "orbital_moments_μB": {"spins along c": {"Sc2": -0.012, "Co1": 0.069, "Co2": 0.077}, "spins along a": {"Sc2": -0.012, "Co1": 0.071, "Co2": 0.077}}}, "ground_state": {"method": "r²SCAN", "program": "dft", "energy_above_hull_meV_per_atom": 40, "magnetic_order": "antiferromagnetic"}, "notes_on_the_results": {"notes": ["In the calculated order, spins are parallel out to 2.51 Å, and opposed in all of the Co2–Co2 pairs at 3.94 Å and in none at 4.04 Å. An element's sites are numbered as they come in the structure. The real crystal's pattern can be another.", "Spin–orbit coupling is added to the collinear state by second variation. In r²SCAN the spin moments within atomic spheres are Sc2 ±0.33, Co1 ±1.86, Co2 ±1.47 μB. The magnetic atoms are taken to be those of Co1 and Co2.", "The spins lie in the plane at right angles to c. Along c they cost 0.0165 meV per magnetic atom more, so K = −0.112 MJ/m³, to within about 0.011 from the k-points and how they are summed.", "In meV per magnetic atom, the energy along a less that along c is made of +0.0091 from spin–orbit coupling in second variation with smearing, −0.0007 from removing the smearing and −0.0250 from the dipolar fields between the atoms (without a sample's shape). Half the change in each element's spin–orbit energy is Sc +0.0010, Co +0.0089, Ga +0.0009. That splits what two elements cause together equally between them, and would add up to the first part if second order were exact.", "Orbital moments are means over a site's atoms, projected on orthogonalised (Löwdin) atomic orbitals, in second variation, and positive where parallel to the atom's spin.", "The dipolar part is summed over the spin density of the run without spin–orbit coupling. It leaves out each atom's field on itself, taking an atom to be all the points that lie nearest to it. With touching spheres as the atoms, it would be −0.0244 meV per magnetic atom, in place of −0.0250.", "In its projected form, r²SCAN sees the spin density only along the direction that is being tested, so a tilt of the spins away from that direction has no exchange field. Symmetry lets the spins cant when they lie along some of these directions. The projected form leaves out the energy of that canting, which can exceed the whole anisotropy, and reverse its sign.", "The finest k-mesh has 1,024 points. The directions' energies are summed on it by tetrahedra, which have no smearing but converge more slowly with the k-mesh. The density, the spin and orbital moments and the elements' shares have a Gaussian smearing of 0.1 eV. The PAW data and the cutoff, of 561 eV, are the defaults of the DFT code."]}, "run_times": {"this_property": ["r²SCAN single point (24 atoms, 128 k-points, spin-polarised): 59 s on 8 vCPUs (Intel Xeon).", "NumPy and SciPy, dipolar sum over the spin density: 16 s on 8 vCPUs (Intel Xeon).", "r²SCAN single point with force-theorem magnetic anisotropy, continued from the converged state, 2 runs (24 atoms, 128 k-points, spin-polarised): 3.1 min and 8.2 min (1,024-point k-mesh for the non-self-consistent bands) on 8 vCPUs (Intel Xeon).", "Together these used 1.7 vCPU-hours."]}}